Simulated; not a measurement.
{"material": "amorphous Al₀.₇Zn₀.₃O₁.₃₅ on 4H-SiC", "family": "amorphous insulators on GaN and silicon carbide", "design": {"channel": "4H-SiC", "host": "Al", "guest": "Zn", "share": 0.3, "nitrogen": 0}, "what": "one cell of amorphous Al₀.₇Zn₀.₃O₁.₃₅", "formula": "Al38Zn16O73", "method": "Quenched from the melt with the learned potential PET-MAD, which also gave the vibrations, and relaxed with its cell in r²SCAN (our DFT code). The gap with vibrations is from one snapshot, so its difference from the gap at rest is noisy. A gap is at Γ. It passes over one filled level for every 20 anions, and up to as many empty ones that are spread over fewer than ten atoms. Our DFT code is version 0.2.0, and VASP is version 6.6.1, in our patched build r10. PET-MAD gives forces in two ways, as the gradient of its energy and by a quicker direct prediction, which needn't agree with it. This cell was quenched with the gradient, and the glasses in the method's own check against measurements with the direct forces. The optical permittivity is from r²SCAN in VASP.", "check_against_measurements": {"summary": "Barriers for holes were compared with 18 photoemission values from three groups, mostly of simple oxides on GaN. A change of insulator within one group's values was 0.63 eV off, against 1.03 eV for predicting no change, but among the metal oxides alone it was hardly better than predicting no change. Barriers for electrons failed the same check (1.6 eV off, no better than no change), and oxynitrides, the interface's own dipole and the other properties are unchecked.", "properties": {"barrier for holes": {"bar": "missed, with an error in a change of 0.63 eV, where 0.5 was allowed and predicting no change gives 1.03", "least_change_taken_as_resolved": "0.65 eV"}}, "failed": {"barrier for electrons": "an error in a change of 1.63 eV, against a bar of 0.50 and 1.60 for predicting no change"}}, "known_limit": "Against 12 measured cases on GaN and SiC, ten of this method's conduction edges were within about 0.8 eV, as often high as low. MgO's was about 3 eV too low, and that of an oxide of Al and Ti 1.5 eV too high. So a change in the barrier for electrons between insulators was no better than predicting none.", "caveats": ["By our own rule, a cell is partly crystallised if its cations' strongest Bragg peak is over half a perfect crystal's. Glassy ones have 0.15 to 0.4 of it, and some lie between.", "The hybrid's gaps of these glasses can miss those of real films by about 2 eV either way. Silica's is 9.9 eV against a measured 8.9 (Afanas'ev and Stesmans, 2000), and MgO's barriers on GaN are 2.3 eV for holes and 0.1 for electrons, against a measured 1.2 and 2.8 (Supardan and colleagues, 2019)."], "quench_ps": 15.0, "partly_crystallised": false, "density_g_cm3": 3.463, "optical_permittivity_zz": 2.834, "gap_ev": {"r2scan": 3.122, "hse06": 4.302, "dielectric_dependent_pbe0": 6.059, "dielectric_dependent_pbe0_with_vibrations": 5.755}, "cations": {"Al": {"anions_around": 4.368, "median_bond_angstrom": 1.788}, "Zn": {"anions_around": 3.875, "median_bond_angstrom": 1.961}}, "largest_force_left_ev_angstrom": 0.058, "structure_from_learned_potential": {"lattice_angstrom": [[11.583, 0.0, 0.0], [0.0, 11.583, 0.0], [0.0, 0.0, 11.583]], "sites_fractional": [["O", 0.7328, 0.1192, 0.1004], ["O", 0.9133, 0.9784, 0.0105], ["Al", 0.4481, 0.9233, 0.7303], ["O", 0.7726, 0.5253, 0.8665], ["O", 0.9946, 0.4451, 0.0624], ["Al", 0.9175, 0.8643, 0.9067], ["O", 0.5073, 0.2993, 0.671], ["O", 0.2994, 0.1772, 0.7177], ["O", 0.5975, 0.3744, 0.4607], ["Al", 0.7005, 0.913, 0.4824], ["O", 0.2567, 0.5346, 0.4274], ["Al", 0.0476, 0.1073, 0.2186], ["O", 0.2396, 0.4419, 0.1799], ["Al", 0.2167, 0.0526, 0.7564], ["O", 0.9801, 0.1462, 0.4526], ["Al", 0.0174, 0.0856, 0.9363], ["O", 0.2671, 0.9026, 0.1701], ["Al", 0.2254, 0.9235, 0.3115], ["Al", 0.8163, 0.1829, 0.7112], ["O", 0.9329, 0.3908, 0.5107], ["Al", 0.5953, 0.3899, 0.0745], ["Al", 0.3352, 0.4986, 0.0774], ["Al", 0.9755, 0.2929, 0.3906], ["Al", 0.9932, 0.3845, 0.657], ["O", 0.3475, 0.9382, 0.3985], ["O", 0.0793, 0.1254, 0.073], ["Al", 0.4385, 0.8382, 0.4626], ["Zn", 0.1264, 0.6793, 0.9512], ["O", 0.7161, 0.4625, 0.6111], ["Zn", 0.0932, 0.8246, 0.4966], ["Al", 0.6416, 0.6006, 0.8466], ["O", 0.4677, 0.0601, 0.2295], ["O", 0.7562, 0.7957, 0.4096], ["O", 0.5612, 0.4839, 0.7847], ["O", 0.0702, 0.3852, 0.8013], ["O", 0.5631, 0.3164, 0.2001], ["O", 0.7669, 0.8437, 0.8805], ["O", 0.2345, 0.5238, 0.9661], ["Al", 0.0135, 0.6746, 0.6733], ["Al", 0.1711, 0.4895, 0.8325], ["O", 0.3895, 0.6443, 0.1197], ["Zn", 0.8512, 0.4864, 0.0033], ["Zn", 0.7181, 0.8012, 0.2478], ["O", 0.9259, 0.0871, 0.6808], ["Al", 0.7549, 0.1809, 0.9624], ["Al", 0.2219, 0.4098, 0.3388], ["O", 0.8579, 0.3266, 0.7264], ["O", 0.3531, 0.3215, 0.353], ["O", 0.3813, 0.1355, 0.4908], ["O", 0.5856, 0.6923, 0.9516], ["O", 0.849, 0.6758, 0.2279], ["O", 0.0954, 0.2687, 0.6316], ["O", 0.3083, 0.9353, 0.7827], ["Al", 0.9151, 0.0171, 0.4067], ["Zn", 0.2405, 0.752, 0.1314], ["O", 0.0028, 0.6692, 0.512], ["O", 0.4383, 0.8199, 0.614], ["O", 0.7983, 0.2774, 0.3981], ["O", 0.7195, 0.4769, 0.1117], ["Zn", 0.4978, 0.6752, 0.675], ["O", 0.4992, 0.0571, 0.6757], ["Zn", 0.2433, 0.7734, 0.7794], ["O", 0.1338, 0.148, 0.8462], ["Al", 0.4654, 0.0553, 0.3851], ["Al", 0.8214, 0.9963, 0.1274], ["Zn", 0.2494, 0.1855, 0.4019], ["O", 0.9709, 0.737, 0.9656], ["Zn", 0.5708, 0.3156, 0.8208], ["Zn", 0.9568, 0.7157, 0.1238], ["O", 0.4013, 0.6704, 0.816], ["Al", 0.754, 0.8054, 0.732], ["O", 0.4638, 0.4452, 0.0152], ["O", 0.4322, 0.7081, 0.3825], ["O", 0.7031, 0.1548, 0.6107], ["O", 0.9794, 0.243, 0.2411], ["O", 0.9066, 0.7905, 0.7162], ["O", 0.132, 0.0244, 0.6333], ["O", 0.4712, 0.5048, 0.3148], ["Zn", 0.1169, 0.6241, 0.391], ["O", 0.9245, 0.0047, 0.2492], ["Al", 0.7374, 0.5688, 0.2328], ["Al", 0.0397, 0.136, 0.5902], ["Al", 0.5033, 0.3446, 0.3398], ["Al", 0.7721, 0.411, 0.4697], ["O", 0.9405, 0.5359, 0.6885], ["O", 0.269, 0.7673, 0.9599], ["O", 0.7113, 0.917, 0.6356], ["Al", 0.0055, 0.928, 0.677], ["Al", 0.4206, 0.1791, 0.6286], ["O", 0.2825, 0.4015, 0.776], ["Al", 0.4015, 0.564, 0.44], ["O", 0.1112, 0.6509, 0.1311], ["O", 0.067, 0.4908, 0.3058], ["Al", 0.6443, 0.0349, 0.7169], ["O", 0.6212, 0.6671, 0.2208], ["O", 0.9033, 0.2032, 0.945], ["O", 0.5566, 0.9325, 0.4385], ["Al", 0.7052, 0.1744, 0.4561], ["Zn", 0.402, 0.4958, 0.8365], ["O", 0.7155, 0.8857, 0.1067], ["Al", 0.0967, 0.5018, 0.1603], ["O", 0.6645, 0.6851, 0.7208], ["O", 0.1338, 0.3018, 0.3986], ["Zn", 0.8631, 0.6649, 0.4217], ["O", 0.1556, 0.7939, 0.3518], ["O", 0.7713, 0.5281, 0.3739], ["Zn", 0.6032, 0.1528, 0.2035], ["O", 0.6499, 0.2962, 0.9616], ["Al", 0.8099, 0.4737, 0.7284], ["Zn", 0.4126, 0.9568, 0.124], ["Zn", 0.9874, 0.2777, 0.0764], ["O", 0.0222, 0.9519, 0.8342], ["Al", 0.4221, 0.7296, 0.9653], ["O", 0.4847, 0.8622, 0.0183], ["O", 0.1143, 0.8029, 0.662], ["Al", 0.5651, 0.4281, 0.6017], ["Al", 0.1832, 0.2764, 0.7626], ["O", 0.5755, 0.9167, 0.8173], ["O", 0.7654, 0.0353, 0.4212], ["O", 0.1559, 0.0589, 0.3147], ["Al", 0.48, 0.6401, 0.2474], ["O", 0.7217, 0.1213, 0.8227], ["O", 0.9618, 0.9246, 0.5171], ["O", 0.4699, 0.5458, 0.5724], ["O", 0.5753, 0.1691, 0.3789], ["O", 0.1277, 0.6263, 0.7822], ["Al", 0.6313, 0.8466, 0.963]]}, "structure_after_r2scan": {"lattice_angstrom": [[11.573, -0.018, -0.242], [-0.018, 11.84, -0.091], [-0.242, -0.091, 11.342]], "sites_fractional": [["O", 0.7257, 0.119, 0.1047], ["O", 0.9045, 0.993, 0.0093], ["Al", 0.4493, 0.9289, 0.733], ["O", 0.7797, 0.5296, 0.867], ["O", 0.9962, 0.4406, 0.0584], ["Al", 0.9176, 0.8732, 0.9162], ["O", 0.5085, 0.3005, 0.6641], ["O", 0.3037, 0.1796, 0.7205], ["O", 0.5956, 0.378, 0.4543], ["Al", 0.702, 0.9107, 0.4818], ["O", 0.2547, 0.5402, 0.4294], ["Al", 0.0434, 0.1063, 0.2191], ["O", 0.2432, 0.4419, 0.1807], ["Al", 0.2233, 0.0584, 0.7626], ["O", 0.979, 0.1428, 0.4551], ["Al", 0.0159, 0.0912, 0.9335], ["O", 0.2598, 0.9005, 0.1646], ["Al", 0.2206, 0.9246, 0.3081], ["Al", 0.8174, 0.1856, 0.7193], ["O", 0.9323, 0.3869, 0.5066], ["Al", 0.5913, 0.3872, 0.0748], ["Al", 0.336, 0.4985, 0.0786], ["Al", 0.9704, 0.2851, 0.3918], ["Al", 0.9939, 0.3814, 0.6555], ["O", 0.3471, 0.9355, 0.3961], ["O", 0.0812, 0.1279, 0.0745], ["Al", 0.4389, 0.8389, 0.4624], ["Zn", 0.1237, 0.6821, 0.9474], ["O", 0.7174, 0.4613, 0.6095], ["Zn", 0.0899, 0.8233, 0.4952], ["Al", 0.6473, 0.6017, 0.8452], ["O", 0.4579, 0.0596, 0.2234], ["O", 0.7556, 0.792, 0.4131], ["O", 0.5674, 0.4827, 0.7833], ["O", 0.074, 0.385, 0.801], ["O", 0.5536, 0.3146, 0.1987], ["O", 0.7702, 0.8397, 0.8814], ["O", 0.2275, 0.5257, 0.9709], ["Al", 0.0138, 0.6719, 0.6715], ["Al", 0.1729, 0.491, 0.8303], ["O", 0.3917, 0.6445, 0.1154], ["Zn", 0.8469, 0.4753, 0.0087], ["Zn", 0.722, 0.7983, 0.2455], ["O", 0.9267, 0.0928, 0.6893], ["Al", 0.754, 0.1817, 0.9687], ["Al", 0.2148, 0.414, 0.3417], ["O", 0.859, 0.3281, 0.726], ["O", 0.3494, 0.3317, 0.3633], ["O", 0.3783, 0.1338, 0.4857], ["O", 0.5908, 0.6928, 0.9502], ["O", 0.8504, 0.6727, 0.2285], ["O", 0.0956, 0.2658, 0.6313], ["O", 0.3129, 0.942, 0.7889], ["Al", 0.915, 0.0147, 0.4081], ["Zn", 0.245, 0.7497, 0.1293], ["O", 0.006, 0.6691, 0.5082], ["O", 0.4369, 0.8226, 0.6169], ["O", 0.7924, 0.271, 0.3993], ["O", 0.7159, 0.4736, 0.1122], ["Zn", 0.4958, 0.678, 0.6735], ["O", 0.4998, 0.0582, 0.6755], ["Zn", 0.2464, 0.7788, 0.7806], ["O", 0.1377, 0.1517, 0.8492], ["Al", 0.4626, 0.0517, 0.3823], ["Al", 0.8159, 0.9997, 0.1285], ["Zn", 0.2471, 0.1919, 0.4001], ["O", 0.9795, 0.754, 0.9766], ["Zn", 0.5763, 0.3166, 0.8163], ["Zn", 0.9626, 0.714, 0.1321], ["O", 0.4015, 0.664, 0.8139], ["Al", 0.7584, 0.8016, 0.7299], ["O", 0.461, 0.4457, 0.0127], ["O", 0.4336, 0.7084, 0.3823], ["O", 0.705, 0.1497, 0.6122], ["O", 0.9684, 0.2357, 0.2396], ["O", 0.9087, 0.7854, 0.7109], ["O", 0.1307, 0.0234, 0.6408], ["O", 0.4659, 0.5094, 0.3073], ["Zn", 0.1165, 0.6282, 0.3844], ["O", 0.9243, 0.0032, 0.2497], ["Al", 0.7382, 0.5689, 0.2317], ["Al", 0.0379, 0.1335, 0.5985], ["Al", 0.4947, 0.3556, 0.3349], ["Al", 0.7668, 0.4062, 0.466], ["O", 0.9425, 0.5339, 0.6842], ["O", 0.2717, 0.7647, 0.9554], ["O", 0.7124, 0.9158, 0.6387], ["Al", 0.0101, 0.9235, 0.6813], ["Al", 0.4216, 0.1789, 0.6271], ["O", 0.2843, 0.403, 0.7776], ["Al", 0.3998, 0.5668, 0.4367], ["O", 0.1157, 0.6499, 0.1333], ["O", 0.0704, 0.4928, 0.2997], ["Al", 0.647, 0.034, 0.7175], ["O", 0.6235, 0.6659, 0.2205], ["O", 0.901, 0.207, 0.9442], ["O", 0.5562, 0.9298, 0.4378], ["Al", 0.7072, 0.1658, 0.4564], ["Zn", 0.4097, 0.4937, 0.8327], ["O", 0.7172, 0.8857, 0.1071], ["Al", 0.103, 0.503, 0.1526], ["O", 0.6646, 0.6857, 0.7185], ["O", 0.1295, 0.3026, 0.3936], ["Zn", 0.8594, 0.6613, 0.4253], ["O", 0.1495, 0.7979, 0.3478], ["O", 0.7718, 0.5245, 0.3738], ["Zn", 0.5944, 0.1532, 0.2058], ["O", 0.6502, 0.296, 0.9638], ["Al", 0.8155, 0.4733, 0.7288], ["Zn", 0.4053, 0.9517, 0.1162], ["Zn", 0.9942, 0.279, 0.0779], ["O", 0.0203, 0.9538, 0.8397], ["Al", 0.4261, 0.7244, 0.9648], ["O", 0.4862, 0.8558, 0.0191], ["O", 0.1162, 0.803, 0.6651], ["Al", 0.5661, 0.4297, 0.5998], ["Al", 0.187, 0.2779, 0.7649], ["O", 0.578, 0.9228, 0.823], ["O", 0.7659, 0.0292, 0.4193], ["O", 0.1551, 0.0583, 0.3154], ["Al", 0.4833, 0.6432, 0.2472], ["O", 0.7207, 0.1234, 0.8259], ["O", 0.9618, 0.9242, 0.5203], ["O", 0.4727, 0.5465, 0.5706], ["O", 0.5746, 0.1588, 0.3814], ["O", 0.1281, 0.6244, 0.7796], ["Al", 0.6326, 0.846, 0.9619]]}, "run_times": ["r²SCAN and HSE06 on the channel's crystal in our DFT code (8 atoms): 8 s on 16 vCPUs (Intel Xeon).", "melt and quench of the insulator on the channel with PET-MAD, 10 runs (300 atoms): 1,037 to 1,788 s each on 16 vCPUs (AMD EPYC, Intel Xeon).", "r²SCAN relaxation of the stack in our DFT code, 10 runs (396 atoms): 313 to 825 s each on 16 vCPUs (Intel Xeon).", "melt, quench and vibrations of the glass with PET-MAD, on its energy's gradient, 6 runs (127 atoms): 3,914 to 4,303 s each on 4 vCPUs (AMD EPYC).", "r²SCAN relaxation of the glass in our DFT code, 6 runs (127 atoms): 109 to 263 s each on 16 vCPUs (AMD EPYC, Intel Xeon).", "levels of the glass in our DFT code, once with HSE06 and twice with dielectric-dependent PBE0, 6 runs (127 atoms): 219 to 488 s each on 16 vCPUs (AMD EPYC, Intel Xeon)."]}